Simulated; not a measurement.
{"property": "migration barrier of a dopant or an impurity", "host": "SiGe", "host_structure": "ordered zinc-blende", "guest": "Mn", "defect": "interstitial Mn", "charge": 1, "unpaired_electrons": 4, "choice_of_charge": "A rough first look in r²SCAN tried the charges +2, +1 and 0. This one was taken as the lowest of those over part of the gap. It needn't be the stable one at a given Fermi level.", "definition": "The highest point of the lowest path that was found on which the guest can travel without end in at least one direction, counted from the defect's lowest form (a form is a relaxed local minimum), at a fixed charge and spin. As for diffusion in equilibrium, the path needn't pass through that form, though a guest that starts there has to get out of it first. The guest may take a host atom's site while that atom stays beside it (within 3.3 Å for the lowest form, unless the path has a lower one, and about 4.7 Å on the way, or 0.3 Å more in the larger cell). It leaves out the energy to form the defect, and any trapping at others.", "method": "Plane-wave PAW DFT in our DFT code, on the host's r²SCAN lattice, with the supercell fixed and all atoms free. Forms were relaxed from many starts and joined by climbing-image elastic bands, in r²SCAN at 420 eV, in 64 sites with 2×2×2 k-points. The search then went on from its low forms and hops in 216 sites with one mean-value k-point. In all it took 51 relaxations and 12 bands in r²SCAN. r²SCAN's barrier is from single points on the deciding structures, at 520 eV with 2×2×2 k-points. HSE06's adds to each of those the change from r²SCAN to HSE06 in the 64-site cell, where both relaxed the forms and the bands. HSE06 had no search of its own. The number of unpaired electrons was held, and a path on which it changes could be lower. A charged cell has a uniform background, and no correction, which would nearly cancel in a barrier. There is no zero-point, thermal, spin–orbit or added dispersion term.", "known_errors": "Against measured barriers of interstitials, r²SCAN missed 13 in covalent semiconductors, mostly silicon, by 0.11 eV on average (at worst 0.75 too low); 5 of H, Li and He in TiO₂, SnO₂ and In₂O₃ by 0.42 eV on average (at worst 1.15 too low); and 10 loosely measured ones, most in nitrides, by 0.43 eV on average (at worst 1.15 too low). HSE06 did about as well. None was of a halogen or in HfO₂, ZrO₂ or Al₂O₃, and a measured barrier can include trapping or be along a harder direction. The search can miss a lower form or path. A second one, with other random starts and twice the effort, moved 3 of 97 barriers by over 0.1 eV. VASP, on the same structures, came within 0.02 eV of 18 r²SCAN barriers of closed-shell defects in hosts with a gap, on average, and 0.11 at worst.", "migration_barrier_eV": {"r2SCAN": 0.51, "HSE06": 0.55}, "r2SCAN_barrier_is_for_travel": "in all three dimensions", "directions": {"about": "These are r²SCAN's as relaxed, and those by extent count from form A. Directions and planes are in the conventional cell, and stand for their equivalents, which together may span more dimensions than one path does. All but the lowest had a lighter search, and so are upper bounds.", "r2SCAN_barriers_by_extent_of_travel_eV": {"in all three dimensions": 0.55}}, "path": {"about": "Structures and energies here are r²SCAN's as relaxed, before the final single points, and energies count from form A. A letter stands for all of a form's copies by symmetry, and a hop may be taken either way. Up to five of the lowest forms are listed, with those on the path. Other atoms than those named may lie well off their sites.", "forms": {"A": {"r2SCAN_energy_eV": 0.0, "is": "Mn between the sites. Nearest to the guest are 4 Si at 2.40 to 2.50 Å and 6 Ge at 2.79 to 2.84 Å."}, "B": {"r2SCAN_energy_eV": 0.2, "is": "Mn between the sites. Nearest to the guest are 4 Ge at 2.49 to 2.51 Å and 6 Si at 2.73 to 2.87 Å."}}, "hops": [{"hop": 1, "between": ["A", "B"], "largest_moves": "Mn by 2.4 Å", "r2SCAN_energies_along_it_eV": [0.0, 0.17, 0.5, 0.55, 0.41, 0.2], "is_the_highest": true, "its_moments_or_occupations_change_on_the_way": true}], "a_sequence_of_hops_that_repeats": [1, 1], "at_the_highest_saddle": "Nearest to the guest are 3 Si at 2.40 to 2.50 Å and 3 Ge at 2.43 to 2.48 Å."}, "r2SCAN_as_relaxed_by_sites_in_the_supercell_eV": {"64": 0.51, "216": 0.55, "64, for the larger cell's form and saddle": 0.51}, "structures": {"about": "The cells are the host's r²SCAN ones. The atoms are those within 4.5 Å of the guest, in Å from it, as r²SCAN relaxed them. The saddle needn't lie beside the lowest form.", "space_group": "F-43m (216)", "conventional_cell_ang": [[5.545, 0.0, 0.0], [0.0, 5.545, 0.0], [0.0, 0.0, 5.545]], "supercell_ang": [[0.0, 0.0, 16.635], [16.635, 0.0, 0.0], [0.0, 16.635, 0.0]], "lowest_form": ["Mn 0.00 0.00 0.00", "Si -1.39 -1.38 1.39", "Si -1.46 1.43 -1.43", "Si 1.43 -1.46 -1.43", "Si 1.44 1.43 1.46", "Ge 0.01 0.01 -2.79", "Ge 0.01 2.79 -0.01", "Ge 2.80 0.01 -0.01", "Ge 0.02 -2.84 -0.02", "Ge 0.02 0.02 2.84", "Ge -2.84 0.02 -0.02"], "highest_saddle": ["Mn 0.00 0.00 0.00", "Si -2.24 0.57 -0.63", "Si 0.57 -2.25 -0.63", "Ge 2.13 -0.77 0.88", "Ge -0.77 2.13 0.88", "Ge -0.87 -0.87 -2.16", "Si 0.66 0.66 2.32", "Ge 1.98 1.98 -1.94", "Si 0.60 0.60 -3.38", "Si 0.63 3.43 -0.57", "Si 3.43 0.63 -0.57", "Ge -3.58 -0.81 0.81", "Ge -0.80 -3.59 0.81", "Si -2.16 -2.17 2.19", "Ge -0.78 -0.78 3.60"]}, "warnings_in_any_run_including_those_set_aside": {"cutoff_below_recommended": "The cutoff of 420 eV is below the recommended 500 eV.", "changed_orbitals": "An atom's p, d or f electrons moved to other orbitals or atoms between two SCF runs.", "neb_electronic_states": "The barrier may be based on energies from two different electronic states.", "neb_end_point": "The last end point is at least 0.148 eV higher than another geometry on the same side of the energy maximum, so the barrier from this end point is underestimated."}, "run_times": ["a first look at one charge, with several r²SCAN relaxations side by side, in our DFT code (65 atoms): 1,735 s on 16 vCPUs (AMD EPYC).", "a stretch of the search, which is many r²SCAN relaxations and elastic bands, in our DFT code, 2 runs (65 atoms): 4,617 to 6,496 s each on 16 vCPUs (AMD EPYC).", "r²SCAN single point, in our DFT code, 4 runs (65 atoms): 49 to 123 s each on 16 vCPUs (AMD EPYC).", "a stretch of the search, which is many r²SCAN relaxations and elastic bands, in our DFT code (217 atoms): 5,319 s on 32 vCPUs (AMD EPYC).", "r²SCAN single point, at the higher cutoff and on the finer mesh, in our DFT code, 2 runs (217 atoms): 602 to 705 s each on 16 vCPUs (AMD EPYC).", "relaxations in r²SCAN and then in HSE06, in our DFT code (65 atoms): 541 s on 16 vCPUs (AMD EPYC).", "elastic bands in r²SCAN and then in HSE06, with their ends' relaxations, in our DFT code, 2 runs (65 atoms): 1,359 to 2,518 s each on 32 vCPUs (AMD EPYC, Intel Xeon).", "HSE06 single point, in our DFT code (65 atoms): 383 s on 16 vCPUs (AMD EPYC)."]}